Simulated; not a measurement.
{"formula": "SrZrWO6", "space_group": "P-31c", "property": "band gap", "method": {"name": "HSE06, without phonons or spin–orbit coupling, but for the values that name the coupling", "program": "dft"}, "notes": ["The change that spin–orbit coupling makes to the gap is from HSE06 made self-consistent with it."], "structure": {"cell": {"a": 5.379, "c": 10.501}, "sites": [["Sr", "2b", 0, 0, 0], ["Zr", "2c", "1/3", "2/3", 0.25], ["W", "2d", "2/3", "1/3", 0.25], ["O", "12i", 0.0231, 0.3895, 0.6465]], "relaxed_in": "r²SCAN", "starting_structure": "a calculated one from the Alexandria database"}, "values": {"band_gap_eV": 5.07, "gap_type": "indirect", "valence_top_at": "M", "conduction_bottom_at": "Γ", "least_direct_gap_eV": 5.14, "least_direct_gap_at": "Γ", "band_gap_with_spin_orbit_eV": 5.0, "least_direct_gap_with_spin_orbit_eV": 5.05}, "ground_state": {"method": "r²SCAN", "program": "dft", "energy_above_hull_meV_per_atom": 105, "band_gap_eV": 3.98, "band_gap_with_spin_orbit_eV": 3.9, "magnetic_order": "none"}, "notes_on_the_results": {"on_the_method": {"known_error": "In our tests on 35 oxides of early transition metals to which it gave over 4 eV, HSE06's gap was always wider than the measured one, mostly an edge of absorption, by 1.0 eV on average."}}, "run_times": {"this_property": ["HSE06 single point with band energies, 2 runs (18 atoms, bands at 1 k-point): 21 s (18 k-points) and 27 s (32 k-points) on 16 vCPUs (AMD EPYC).", "HSE06+SOC single point with band energies (18 atoms, 18 k-points, bands at 1 k-point): 96 s on 16 vCPUs (AMD EPYC).", "Together these used 38 vCPU-minutes."]}}